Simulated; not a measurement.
{"formula": "Sn2Nb2O7", "space_group": "C2/m", "property": "orbital make-up of the electronic states", "method": {"name": "r²SCAN, with Löwdin's projections of the states", "program": "our DFT code", "known_error": "In our tests on 61 crystals, our DFT code and VASP agreed within 0.05 eV on a centre and 1 point on a share nine times in ten, but another choice of orbitals often changes a share by 10 to 60% of itself, and typically moves a centre by 0.1 eV, or by 0.3 for an early metal's d and 0.7 for a metal's p."}, "notes": ["Our DFT code projects the states on free atoms' orbitals, made orthogonal by Löwdin's method, and our own script averages over energy, so counts and shares are approximate.", "A shell's centre is the mean energy of the middle 80% of its filled states, over all its element's atoms, and its marks are the means around their 10% and 90% points. Its count includes its share of the bonds, so a formally empty shell has one too.", "What a shell has below the lowest energy that is counted, as in the 2s bands of N, O and F, is left out, so its count can be short.", "Energies are from the valence-band top, and states are counted down to −12 eV, or −17 for Sn 5s. A shell may have gaps between its marks, so its centre is a mean and needn't be a level. Weight in a distant band can pull a mark far out, and the centre too.", "The shares of the highest filled and the lowest empty state are means over any states that are degenerate with them. Those within 0.3 eV can differ, since a flatter band nearby can outweigh that state.", "The rest of the states lies in shells that aren't named, such as most elements' outer s, or in no orbital, as between the atoms. Most metals' empty p shells aren't projected on, so their neighbours' counts and shares take in part of that weight.", "These states are calculated without spin–orbit coupling, which would split Sn 5p.", "The remaining notes are on the crystal's structure and ground state.", "The gap in r²SCAN is typically 20 to 30% too narrow, by our tests."], "values": {"filled_shells": {"Sn 5s": {"electrons_per_atom": 1.6, "centre_eV": -4.28, "lower_mark_eV": -7.9, "upper_mark_eV": -0.6}, "Sn 5p": {"electrons_per_atom": 1.1, "centre_eV": -4.15, "lower_mark_eV": -6.3, "upper_mark_eV": -1.0}, "Nb 4d": {"electrons_per_atom": 2.6, "centre_eV": -5.27, "lower_mark_eV": -6.9, "upper_mark_eV": -3.1}, "O 2p": {"electrons_per_atom": 4.8, "centre_eV": -4.21, "lower_mark_eV": -6.6, "upper_mark_eV": -2.4}}, "shares_within_0.3_eV_of_the_valence_band_top_percent": {"Sn 5s": 43, "O 2p": 36, "Sn 5p": 14, "Nb 4d": 5, "the rest": 3}, "shares_within_0.3_eV_of_the_conduction_band_bottom_percent": {"Nb 4d": 71, "O 2p": 16, "Sn 5p": 9, "the rest": 4}, "shares_of_the_highest_filled_state_percent": {"Sn 5s": 47, "O 2p": 38, "Sn 5p": 13, "Nb 4d": 1, "the rest": 2}, "shares_of_the_lowest_empty_state_percent": {"Nb 4d": 70, "Sn 5p": 13, "O 2p": 12, "Sn 5s": 1, "the rest": 4}}, "structure": {"cell": {"a": 8.043, "b": 7.209, "c": 5.433, "beta": 93.94}, "sites": [["Sn", "4g", 0, 0.2641, 0], ["Nb", "4i", 0.2417, 0, 0.5007], ["O", "2c", 0, 0, 0.5], ["O", "4i", 0.3871, 0, 0.7972], ["O", "8j", 0.1977, 0.3111, 0.7021]], "relaxed_in": "r²SCAN", "starting_structure": "a calculated one from the Alexandria database"}, "ground_state": {"method": "r²SCAN", "program": "our DFT code", "energy_above_hull_meV_per_atom": 100, "magnetic_order": "none"}, "run_times": {"this_property": ["Our DFT code, r²SCAN single point with density of states (11 atoms, 5×5×5 k-mesh, 1,210-point k-mesh for the density of states): 16 s on 16 vCPUs (AMD EPYC)."]}}